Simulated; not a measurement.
{"formula": "C7H3BrFNO3", "space_group": "P2_1", "property": "Bader charges", "method": {"name": "r²SCAN+rVV10, with Bader's analysis of the density", "program": "our DFT code", "known_error": "In our tests on over 100 crystals, our DFT code's and VASP's mean charges of an element differed by 0.01 e in the median, and by about 0.3 e at most, in perchlorates, where our DFT code's match a calculation with all the electrons."}, "notes": ["Sites are numbered by element in the order of the structure's list, and are given only where an element's atoms differ by 0.05 e or more.", "A Bader charge is not an oxidation state: in a salt it's usually smaller, and in an alloy it also counts how the atoms share the space.", "Our own script averages the atoms' charges, and gives any maximum of the density on a bond between two like atoms of a non-metal or metalloid to those atoms.", "The remaining notes are on the crystal's structure and ground state.", "In a crystal of molecules, the gap in r²SCAN+rVV10 was typically 35 to 45% narrower than by G₀W₀ in our tests."], "values": {"mean_charges_e": {"C": 0.28, "H": 0.15, "O": -0.71, "N": 0.39, "Br": 0.01, "F": -0.69}, "charges_of_unlike_sites_e": {"C1": 0.05, "C2": 0.26, "C3": 0.08, "C4": -0.05, "C5": 0.01, "C6": 0.57, "C7": 1.03, "H1": 0.12, "H2": 0.19, "H3": 0.15, "O1": -0.49, "O2": -0.47, "O3": -1.18}, "mean_basin_volumes_Å3": {"C": 9.5, "H": 5.3, "O": 16.5, "N": 6.7, "Br": 35.1, "F": 15.6}}, "structure": {"cell": {"a": 4.853, "b": 6.11, "c": 12.881, "beta": 96.82}, "sites": [["C", "2a", 0.0773, 0, 0.3003], ["C", "2a", 0.0902, 0.71, 0.176], ["C", "2a", 0.0984, 0.0885, 0.7757], ["C", "2a", 0.1113, 0.3815, 0.6497], ["C", "2a", 0.1807, 0.9175, 0.2117], ["C", "2a", 0.1976, 0.177, 0.6887], ["C", "2a", 0.3577, 0.0674, 0.1572], ["H", "2a", 0.1437, 0.1612, 0.328], ["H", "2a", 0.1726, 0.9308, 0.8054], ["H", "2a", 0.3646, 0.0432, 0.0734], ["O", "2a", 0.0655, 0.4618, 0.0404], ["O", "2a", 0.4227, 0.677, 0.0639], ["O", "2a", 0.4813, 0.2174, 0.2041], ["N", "2a", 0.1999, 0.6092, 0.0867], ["Br", "2a", 0.2624, 0.4946, 0.5336], ["F", "2a", 0.3812, 0.0635, 0.6415]], "relaxed_in": "r²SCAN+rVV10", "starting_structure": "a measured one from the Crystallography Open Database"}, "ground_state": {"method": "r²SCAN+rVV10", "program": "our DFT code", "energy_above_hull_meV_per_atom": 501, "magnetic_order": "none"}, "notes_on_the_results": {"notes": ["The remaining notes are on the crystal's structure and ground state.", "Its volume ends 5% smaller than in the measured structure from which it began. The calculation leaves out thermal and zero-point expansion."]}, "run_times": {"this_property": ["Our DFT code, r²SCAN+rVV10 single point with Bader charges (32 atoms, 112 k-points): 29 s on 16 vCPUs (AMD EPYC)."]}}